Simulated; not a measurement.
{"formula": "CrNi12Cu3", "space_group": "P4/mmm", "property": "electric field gradients and quadrupole couplings", "method": {"name": "r²SCAN", "program": "our DFT code", "known_error": "In our tests on 74 crystals, none a known magnet or with a U, 83 quadrupole couplings lay typically 10% from the measured ones, but small ones can be far off, and in four salts with nearly degenerate d orbitals Fe's Mössbauer splittings were mostly 1.6 to 3 times too large."}, "notes": ["The gradients are for atoms at rest. Vzz is the tensor's principal value of largest size. A coupling is the size of eQVzz/h, for the isotope's tabulated quadrupole moment Q (Stone, IAEA, INDC(NDS)-0833, 2021). A site's number counts its element's sites in the structure's order.", "The remaining notes are on the crystal's structure and ground state.", "r²SCAN puts the magnetic metals Cr, Fe and Co too low in energy beside many of their compounds, so one that has been made can seem unstable, most of all where that element is among its competing phases.", "r²SCAN can give a metal moments that are too large, or that the real one lacks, and can choose the wrong order."], "caution": "Some of these results are doubtful; see the notes after them.", "structure": {"cell": {"a": 3.504, "c": 14.023}, "sites": [["Cr", "1a", 0, 0, 0], ["Ni", "1c", 0.5, 0.5, 0], ["Ni", "1d", 0.5, 0.5, 0.5], ["Ni", "2h", 0.5, 0.5, 0.2509], ["Ni", "4i", 0, 0.5, 0.126], ["Ni", "4i", 0, 0.5, 0.3756], ["Cu", "1b", 0, 0, 0.5], ["Cu", "2g", 0, 0, 0.2516]], "relaxed_in": "r²SCAN", "starting_structure": "a calculated one from the Alexandria database"}, "values": {"sites": {"Cr": {"Vzz_1e21_V_per_m2": 1.03, "asymmetry": 0.0, "isotope": "53Cr", "quadrupole_coupling_size_MHz": 3.73, "highest_NQR_line_MHz": 1.87}, "Ni1": {"Vzz_1e21_V_per_m2": -1.65, "asymmetry": 0.26, "isotope": "61Ni", "quadrupole_coupling_size_MHz": 6.47, "highest_NQR_line_MHz": 3.27}, "Ni2": {"Vzz_1e21_V_per_m2": 1.4, "asymmetry": 0.05, "isotope": "61Ni", "quadrupole_coupling_size_MHz": 5.49, "highest_NQR_line_MHz": 2.75}, "Ni3": {"Vzz_1e21_V_per_m2": 1.98, "asymmetry": 0.06, "isotope": "61Ni", "quadrupole_coupling_size_MHz": 7.74, "highest_NQR_line_MHz": 3.87}, "Ni4": {"Vzz_1e21_V_per_m2": -0.36, "asymmetry": 0.07, "isotope": "61Ni", "quadrupole_coupling_size_MHz": 1.41, "highest_NQR_line_MHz": 0.703}, "Ni5": {"Vzz_1e21_V_per_m2": 1.57, "asymmetry": 0.25, "isotope": "61Ni", "quadrupole_coupling_size_MHz": 6.13, "highest_NQR_line_MHz": 3.1}, "Cu1": {"Vzz_1e21_V_per_m2": 0.07, "asymmetry": 0.0, "Vzz_axis": "along c", "isotope": "63Cu", "quadrupole_coupling_size_MHz": 0.346, "highest_NQR_line_MHz": 0.173}, "Cu2": {"Vzz_1e21_V_per_m2": 0.39, "asymmetry": 0.0, "Vzz_axis": "along c", "isotope": "63Cu", "quadrupole_coupling_size_MHz": 2.1, "highest_NQR_line_MHz": 1.05}}}, "ground_state": {"method": "r²SCAN", "program": "our DFT code", "energy_above_hull_meV_per_atom": 45, "magnetic_order": "ferrimagnetic", "kind_of_order_is_decided_in_this_method": false}, "notes_on_the_results": {"notes": ["At Cu1, a coarser mesh of k-points changes the gradient by 25%.", "By Löwdin's projections, Cu1's d orbitals hold 9.73 electrons, and dxy + dx²−y² − (dxz + dyz)/2 − dz² is 0.00, with z along the axis of Vzz; Cu2's d orbitals hold 9.74 electrons, and dxy + dx²−y² − (dxz + dyz)/2 − dz² is 0.00, with z along the axis of Vzz. These counts move charge from anions to cations, so they compare only between sites with like neighbours, and to about 0.03 electron. A positive imbalance makes Vzz more positive, but uneven p orbitals, which aren't counted, often outweigh it.", "The gradient at Ni1, Ni2, Ni3, Ni4 and Ni5 is less sure than the known error says. In our repeats of gradients over 0.3 × 10²¹ V/m² that passed our other checks, our DFT code's and VASP's sizes differed by over a quarter at 17 of 48 sites of Ni and 12 of 44 of Ir, against 4% of all others.", "At Cr, Ni1, Ni2, Ni3, Ni4 and Ni5, a coarser mesh of k-points may change the gradient by up to a quarter, or by 0.04 × 10²¹ V/m² where it is small.", "The gradients are those of the magnetic state, whose order, uneven filling of the orbitals or slight distortion can give a site a gradient or an asymmetry that the structure's symmetry forbids. Where it makes a site's atoms differ, the largest is given. Vzz runs from −0.038 to +0.065 at Cu1, from +0.02 to +0.39 at Cu2 and from +0.21 to +1.03 at Cr. An NQR line leaves out the hyperfine field of that order, which would split it.", "The remaining notes are on the crystal's structure and ground state.", "The magnetic order is undecided, since the lowest states are too close to rank with confidence."]}, "run_times": {"this_property": ["Our DFT code, r²SCAN single point with electric field gradients, 2 runs (32 atoms, spin-polarised): 4.0 min (144 k-points) and 9.1 min (288 k-points) on 16 vCPUs (Intel Xeon).", "Our DFT code, r²SCAN single point (32 atoms, 600 k-points, spin-polarised): 14 min on 16 vCPUs (Intel Xeon).", "Together these used 7.2 vCPU-hours."]}}